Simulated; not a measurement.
{"material": "amorphous Hf₅₁La₃₇Zr₁₂ oxynitride with 46% N", "nominal_atomic_percent": {"Hf": 20.6, "La": 14.95, "N": 27.42, "O": 32.19, "Zr": 4.85}, "how_its_cells_were_made": "The learned potential PET-MAD-S 1.6 cooled 6 melts of about 100 atoms (starting temperature 4300 to 4500 K) at 94 to 99 K/ps, with its pressure corrected to DFT's, to 45% of their starting temperature, and then to 300 K in a few ps. VASP, in r²SCAN+rVV10 without spin, then relaxed each glass's atoms and volume at 0 K. Springs kept the hot anions from pairing. So fast a quench leaves more disorder than a real glass has, and the composition may really crystallise or unmix.", "cells": 6, "density": {"method": "The volume that VASP's r²SCAN+rVV10 gave after the learned potential's quench.", "known_error": "It was 4% from the measured density (root mean square) in 45 oxide glasses and dense films.", "g_per_cm3": 7.88}, "thermal_conductivity": {"method": "Calculated by the harmonic theory of Allen and Feldman, in r²SCAN+rVV10 without spin, by our plane-wave PAW DFT code. That relaxed each cell's atoms again at its volume, to 0.003 eV/Å, and found its force constants by perturbation theory, at 500 eV and Γ. They were interpolated to 4×4×4 wavevectors, with the long-ranged forces of the Born charges. A mode's diffusivity sums its couplings to the others by the heat flux, and we gave that sum's delta function a Gaussian's standard deviation of 0.92 to 0.98 meV, which is four spacings of the lower half of the modes. The modes have Bose–Einstein statistics, and the structure is frozen at every temperature. Anharmonicity, the long free paths of sound waves, any electrons' heat and a film's interfaces are left out.", "known_error": "It usually reads low, and it failed its check on films. For about 55 bulk oxide glasses at room temperature, it gave a median 0.8 of the measured value, and 0.65 to 1.1 for eight in ten. About a quarter of those were measured as diffusivities, which we multiplied by our own heat capacities. For 19 oxide and nitride films the median was 0.8 too, but that range was 0.5 to 1.6, and it predicted the changes between one laboratory's films no better than assuming none. In–Zn and In–Ga–Zn oxides read 0.45 to 0.75, and no oxide of Hf or Zr could be checked. Other temperatures are nearly unchecked, and the cold values can be much lower still, as Si₃N₄'s was at 100 K.", "numerical_tests": "In tests on three to fourteen oxide cells each, other k-points, a higher cutoff or HSE06 moved the value at 300 K by under 2%. Twice the atoms moved Al₂O₃'s by 2%, and SiO₂'s by −1 ± 8%. VASP's force constants, with our own sum, agreed within 3% in two cells.", "cautions": ["Some of these results are doubtful; see the notes after them."], "at_300_k_w_per_m_k": 0.74, "its_standard_error_over_the_cells": 0.009, "by_cell_at_300_k_w_per_m_k": {"1": 0.73, "2": 0.72, "3": 0.77, "4": 0.716, "5": 0.767, "6": 0.736}, "thermal_diffusivity_at_300_k_mm2_per_s": 0.337, "by_temperature_w_per_m_k": {"100 K": 0.404, "150 K": 0.532, "200 K": 0.626, "250 K": 0.693, "300 K": 0.74, "400 K": 0.797, "500 K": 0.829, "600 K": 0.848}, "notes_on_the_results": {"cautions": ["In cell 2, some interpolated modes away from Γ are imaginary, and are left out."]}}, "minimum_thermal_conductivity": {"method": "Cahill and Pohl's formula, for comparison, with the speeds of sound from Voigt's averages of VASP's r²SCAN+rVV10 elastic constants. For those a learned potential proposed how the ions follow a strain.", "known_error": "For about 75 oxides and nitrides, the value at 300 K was a median 1.0 times the measured one, and 0.7 to 1.6 for eight in ten. Such cells' Young's moduli average about a fifth under the measured ones, so the speeds are probably a tenth low.", "longitudinal_and_transverse_speeds_km_per_s": [4.6, 2.35], "at_300_k_w_per_m_k": 0.78, "at_high_temperature_w_per_m_k": 0.85}, "thermodynamics": {"method": "Our harmonic sums over the same r²SCAN+rVV10 modes of our DFT code, at constant volume.", "known_error": "They weren't checked against measurements. They leave out anharmonicity, expansion, the glass transition and the configurational entropy.", "heat_capacity_j_per_g_k": {"100 K": 0.132, "150 K": 0.187, "200 K": 0.228, "250 K": 0.258, "300 K": 0.279, "400 K": 0.305, "500 K": 0.32, "600 K": 0.329}, "vibrational_entropy_at_300_k_j_per_k_and_mole_of_atoms": 23.1, "zero_point_energy_mev_per_atom": 60.4}, "vibrations": {"method": "Our sums over the same harmonic r²SCAN+rVV10 modes and Allen–Feldman diffusivities of our DFT code, with the cells pooled. A participation ratio is 1 where all atoms share a mode's energy equally.", "known_error": "They weren't checked against measurements. In four cells of various glasses, VASP's wavenumbers agreed within about 5 cm⁻¹ (root mean square). So small a cell describes the lowest band poorly, and overstates a localised mode's participation ratio.", "columns": ["per cent of the modes", "their mean diffusivity in mm²/s", "per cent of the conductivity at 300 K", "their mean participation ratio at Γ", "per cent of the infrared intensity at Γ, by the Born charges of every cell"], "by_wavenumber_per_cm": {"0 to 50": [2.6, 0.766, 7.5, 0.21, 0.2], "50 to 100": [10.9, 0.47, 18.9, 0.26, 1.2], "100 to 150": [12.8, 0.383, 17.8, 0.28, 2.6], "150 to 200": [10.1, 0.302, 10.8, 0.32, 4.2], "200 to 250": [8.1, 0.209, 5.8, 0.32, 5.8], "250 to 300": [7.0, 0.235, 5.3, 0.27, 13.2], "300 to 350": [6.7, 0.282, 5.8, 0.28, 14.5], "350 to 400": [6.8, 0.314, 6.1, 0.27, 13.5], "400 to 450": [6.4, 0.327, 5.6, 0.28, 12.4], "450 to 500": [6.3, 0.322, 5.0, 0.27, 9.8], "500 to 550": [5.8, 0.309, 4.1, 0.25, 7.9], "550 to 600": [4.9, 0.315, 3.2, 0.25, 6.1], "600 to 650": [3.3, 0.305, 1.9, 0.23, 3.5], "650 to 700": [2.8, 0.262, 1.2, 0.2, 1.8], "700 to 750": [2.7, 0.169, 0.7, 0.15, 1.5], "750 to 800": [2.2, 0.103, 0.3, 0.08, 1.4], "800 to 850": [0.6, 0.022, 0.0, 0.04, 0.4], "850 to 900": [0.1, 0.009, 0.0, 0.03, 0.1]}}, "dielectric_response": {"method": "Perturbation theory in r²SCAN+rVV10 by our DFT code, on a shifted 2×2×2 mesh, with the ions' part from the harmonic modes at Γ. One soft mode can dominate that part in a cell, so these are medians over every cell.", "known_error": "These weren't themselves checked against measurements. In 356 oxide cells both constants were a median 2% above those of a method in VASP, whose static constant erred by about 25% against measured oxides. That one was 1.6 to 1.8 times too high for five of nine films with much La or Zr, and only 0.4 to 0.6 of the four highest measured constants, those of Nb₂O₅, SrTa₂O₆, LaLuO₃ and a bismuth borate.", "electronic_dielectric_constant": 5.67, "static_dielectric_constant": 26.4, "mean_born_charges_e": {"Hf": 4.53, "La": 4.23, "N": -3.34, "O": -2.74, "Zr": 4.74}}, "run_times": ["r²SCAN+rVV10 relaxation, perturbation theory with a field and Allen–Feldman sums in our DFT code, 6 runs (99 to 104 atoms): 723 to 1,060 s each on 16 vCPUs (AMD EPYC)."]}